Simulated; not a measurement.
{"formula": "SrV4O10", "space_group": "Cm", "property": "lattice thermal conductivity", "of": {"temperature_K": 300}, "method": {"name": "harmonic phonons by finite displacements in r²SCAN+U", "program": "Our DFT code for the forces and phonopy 4.13 for the interpolation, with our own scripts for the force constants and sums", "known_error": "In our tests of r²SCAN, 11 of 136 crystals with a measured structure had an imaginary mode, and in 7 crystals whose lowest mode was at 20i to 73i cm⁻¹, VASP's lay within 9 cm⁻¹ of it."}, "notes": ["Wavevectors q are in the reciprocal axes of the conventional cell.", "The remaining notes are on the crystal's structure and ground state.", "r²SCAN+U can choose the wrong magnetic order, or give one to a crystal that really has none.", "A U can give moments to a compound with one d electron that really has none, as it does the metal SrVO₃, and VO₂, whose ions really pair."], "caution": "Some of these results are doubtful; see the notes after them.", "structure": {"cell": {"a": 11.649, "b": 3.704, "c": 8.92, "beta": 91.67}, "sites": [["Sr", "2a", 0, 0, 0], ["V", "2a", 0.1714, 0, 0.3622], ["V", "2a", 0.3431, 0, 0.6866], ["V", "2a", 0.469, 0, 0.3654], ["V", "2a", 0.6398, 0, 0.6846], ["O", "2a", 0.0046, 0, 0.393], ["O", "2a", 0.1725, 0, 0.6438], ["O", "2a", 0.174, 0, 0.182], ["O", "2a", 0.3207, 0, 0.4213], ["O", "2a", 0.3701, 0, 0.8678], ["O", "2a", 0.46, 0, 0.1795], ["O", "2a", 0.4824, 0, 0.6198], ["O", "2a", 0.6148, 0, 0.8653], ["O", "2a", 0.6404, 0, 0.4143], ["O", "2a", 0.8072, 0, 0.6662]], "relaxed_in": "r²SCAN+U (U = 1 eV on V)", "starting_structure": "a calculated one from the Materials Project"}, "values": {"conductivity_W_per_m_K": null}, "ground_state": {"method": "r²SCAN+U", "program": "our DFT code", "energy_above_hull_meV_per_atom": 19, "magnetic_order": "ferromagnetic", "kind_of_order_is_decided_in_this_method": false}, "notes_on_the_results": {"notes": ["No conductivity was calculated, since the Boltzmann equation needs every phonon to be real.", "There are imaginary modes at 2 of the 6 wavevectors that were calculated. The lowest calculated mode is 395i cm⁻¹ at q = (1/2, 1/2, 1/2). It has 78% of its kinetic energy on O and 22% on V. O moves furthest. So the crystal, as calculated, would distort at 0 K.", "The remaining notes are on the crystal's structure and ground state.", "The crystal lies 19 meV per atom above another structure of this formula, one from the Materials Project in space group P-1.", "The magnetic order is undecided, since the lowest states are too close to rank with confidence."]}, "run_times": {"this_property": ["Our DFT code, r²SCAN+U single point, 245 runs (spin-polarised): from 27 s (15 atoms, 320 k-points) to 3.0 min (30 atoms, 160 k-points) on 16 vCPUs, summing to 7.2 h.", "Our DFT code, PBEsol+U single point, 4 runs (15 atoms, spin-polarised): from 9 s (30 k-points, light settings) to 17 s (48 k-points) on 4 vCPUs (AMD EPYC), summing to 51 s.", "Our DFT code, PBEsol+U single point, 2 runs (15 atoms, 240 k-points, spin-polarised): 20 to 21 s each on 16 vCPUs (AMD EPYC).", "Our DFT code, PBEsol+U search for the lowest filling of the orbitals, 2 runs (15 atoms, 12 k-points, spin-polarised, light settings): 8 to 18 s each on 4 vCPUs (AMD EPYC).", "Our DFT code, PBEsol+U relaxation (15 atoms, 96 k-points, spin-polarised, 7 steps): 15 s on 16 vCPUs (AMD EPYC).", "Our DFT code, PBEsol+U single point with band energies, 3 runs (15 atoms, 240 k-points, spin-polarised): from 17 s (bands at 11 k-points) to 35 s (bands at 195 k-points) on 16 vCPUs (AMD EPYC), summing to 72 s.", "Our DFT code, PBEsol+U DFPT permittivity and Born charges with their ground state (15 atoms, 240 k-points, further k-points of its own for the field's response, spin-polarised): 74 s on 16 vCPUs (AMD EPYC).", "phonopy, phonon spectrum and thermal properties from given force constants (15 atoms): 10 s on 4 vCPUs (AMD EPYC).", "phonopy, phonon density of states from given force constants (15 atoms): 6 s on 4 vCPUs (AMD EPYC).", "Together these used 115 vCPU-hours."]}}